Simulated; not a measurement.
{"material": "amorphous SiO₂/largely crystalline HfO₂ with an oxide layer of 50% Ge and 50% Li, at 3.6×10¹⁴ cations/cm²", "family": "thinner and thicker dipole layers between amorphous silica and largely crystalline hafnia", "design": {"dopant": "Li", "codopant": "Ge", "share": 50, "cations": 4}, "added_cations_1e14_per_cm2": {"Ge": 1.81, "Li": 1.81}, "method": "Learned potentials made this structure. NEP89 quenched the two films, and PET-MAD relaxed them, and then, with every mass set to 25 u, melted the middle of the stack at 5000 K, held it at 3200 K for 4.5 ps, cooled it to 1400 K in 9 ps and then to 100 K, and relaxed it. r²SCAN at 500 eV (PAW, Γ point, dipole correction) then relaxed it for up to 12 steps, towards 0.12 eV/Å. Atoms tagged 0 stayed where the potentials put them, and those tagged 2 moved as one body. The undoped stacks' and crystalline oxides' values were calculated beforehand in the DFT code, with the same PAW files. A threshold shift is the vacuum step of a blank, which is the same stack with a layer of HfO₂, less this stack's. The blank's layer has as many cations as this one. What HSE06 adds to the blank is taken from a blank with eight. No cell was tested for whether bonds still join the silica to the hafnia.", "check_against_measurements": "At this dose the method failed its check. With La, Al and Y, mean shifts from the blank were 0.165 V off, where predicting no shift gives 0.166, though the three came out in the measured order. From the stack with no layer, which wasn't the check's zero, they were 0.05 V off. The measured values were interpolated or scaled from other doses, and the other elements and quantities are unchecked at this one. No measured shift was compared for Ge. No measured shift was compared for Li.", "limits": "There is no silicon channel, gate metal or fixed charge, and the layer was put at the interface by hand. The potentials have no explicit long-range electrostatics. PET-MAD's energies favour large dipoles more than r²SCAN's do, so it probably exaggerates differences between layers. The slab's free faces can set its gap. The melt's height is fixed by an assumed volume for each oxide, which the added thickness mostly repeats.", "note": "This is one small glass. Its step scatters from glass to glass by 0.6 to 1.2 V, depending on the layer, so only the mean of many is a prediction. A state's shares are as the DFT code divides it among the atoms, and another division would give other shares.", "zero_of_the_shifts": "The blank only adds HfO₂ to HfO₂, which should shift nothing, yet its vacuum step lies 0.21 ± 0.05 V from that of the stack with no layer, for an unknown cause. So the zero of these shifts is unsure by about that much, and those from the blank were mostly more negative than the measured ones.", "threshold_shift_of_all_cells_V": {"mean": -0.476, "standard_error": 0.076, "cells": 126, "mean_from_the_stack_with_no_layer": -0.257}, "r2SCAN": {"vacuum_step_hafnia_less_silica_eV": -2.263, "slab_gap_eV": 3.671, "highest_filled_state_shares": {"Si": 0.03, "O": 0.95, "Hf": 0.01, "Ge": 0.0, "Li": 0.0}, "lowest_empty_state_shares": {"Si": 0.0, "O": 0.44, "Hf": 0.48, "Ge": 0.08, "Li": 0.0}, "threshold_shift_V": 0.438, "largest_force_left_eV_per_angstrom": 0.115, "dopants": {"Ge": {"effective_coordination_number": 4.39, "oxygen_bond_angstrom": 1.809, "share_of_its_oxygens_on_Si": 0.44, "share_of_its_oxygens_on_Hf": 0.56}, "Li": {"effective_coordination_number": 3.6, "oxygen_bond_angstrom": 1.967, "share_of_its_oxygens_on_Si": 0.71, "share_of_its_oxygens_on_Hf": 0.71}}, "Si_O_Si_bridges": 39, "oxygens_on_one_Si": 18, "O_O_bonds": 0}, "structure_from_the_learned_potentials": {"cell_angstrom": [10.5, 10.5, 27.0], "elements": "Si O Si O O O O O O Si O O Si O O O Si O O O Si O O O Si O O O O O Si O Si Si Si Si Si Si O O O O O Si Si O O O Si O O Si O Si Si O O Si O Si O O O O Si O O O O O Si O O Hf O O O O O O O O Hf Hf O Hf O O Hf O O O O O O O O O Hf Hf Hf Hf Hf Hf Hf O Hf O O O O O Hf Hf Hf Hf O O O Hf O O O Hf O O O Hf O O O O O Hf Hf O O O O Hf O Hf O O Ge Ge O O O Li O O Li", "tags": "001010011000010001111111000001010000111000110110110101100110010001101110211221221112112121212112221212111221111211212211222211222212122112121221111111111", "positions_angstrom": [[4.132, 8.754, 5.785], [2.688, 8.373, 5.084], [3.892, 9.929, 14.533], [7.721, 10.191, 6.147], [8.205, 6.618, 12.33], [3.812, 10.216, 6.393], [1.936, 1.716, 5.904], [2.491, 3.464, 9.634], [5.254, 9.68, 10.844], [5.612, 3.394, 6.497], [0.353, 2.418, 7.994], [10.269, 0.332, 6.5], [8.254, 7.881, 8.321], [9.603, 3.211, 10.06], [8.756, 3.938, 7.756], [3.432, 5.638, 8.204], [9.342, 2.672, 8.587], [1.074, 1.478, 10.381], [3.243, 8.862, 11.776], [7.084, 2.563, 10.487], [4.462, 8.224, 10.823], [4.8, 3.626, 10.505], [2.209, 2.118, 14.726], [1.669, 6.025, 9.952], [0.407, 1.832, 6.455], [3.043, 1.366, 8.173], [9.001, 9.326, 8.304], [4.945, 4.82, 6.074], [0.233, 7.231, 5.405], [9.94, 7.859, 14.142], [9.237, 6.753, 5.844], [3.622, 7.865, 9.493], [8.638, 3.799, 6.129], [2.546, 6.866, 8.829], [3.883, 5.871, 6.649], [1.753, 7.31, 5.931], [2.123, 4.622, 10.689], [3.466, 3.135, 14.586], [3.49, 1.09, 10.724], [9.83, 2.774, 5.628], [2.514, 5.866, 5.753], [5.71, 3.415, 8.102], [0.997, 3.865, 11.668], [9.545, 4.538, 14.565], [7.04, 8.724, 5.927], [4.045, 3.01, 13.087], [4.037, 0.32, 13.191], [8.46, 1.379, 8.109], [6.188, 3.642, 9.673], [7.296, 8.114, 14.271], [4.424, 7.41, 6.674], [8.486, 7.136, 13.855], [5.634, 8.903, 5.123], [4.66, 4.096, 12.041], [0.082, 2.516, 11.167], [9.16, 6.843, 7.466], [8.917, 5.226, 5.416], [2.514, 1.836, 9.652], [7.962, 7.532, 9.847], [3.354, 1.25, 6.605], [6.888, 8.104, 7.449], [8.429, 5.766, 14.912], [7.098, 3.296, 5.832], [4.581, 2.198, 6.093], [8.854, 0.055, 7.259], [9.738, 3.352, 15.662], [4.993, 0.046, 15.588], [1.863, 7.658, 7.55], [6.925, 5.107, 9.859], [5.475, 7.054, 11.294], [3.971, 10.372, 11.639], [8.114, 7.74, 5.181], [9.126, 1.657, 21.862], [6.454, 1.56, 15.841], [7.885, 5.103, 18.236], [6.317, 1.654, 21.912], [9.127, 5.159, 21.86], [8.38, 8.747, 18.379], [1.387, 3.405, 20.101], [3.882, 8.655, 21.863], [5.099, 6.702, 16.172], [10.32, 5.09, 17.565], [0.826, 8.468, 15.454], [10.421, 10.404, 21.489], [6.958, 1.794, 13.973], [4.09, 3.078, 17.75], [3.877, 1.662, 21.858], [2.822, 8.819, 18.269], [7.754, 1.656, 20.389], [7.51, 10.341, 16.289], [3.918, 6.904, 19.903], [0.483, 5.293, 14.625], [9.132, 8.657, 21.863], [5.216, 1.348, 17.882], [7.274, 3.386, 16.404], [3.874, 5.159, 21.864], [6.316, 5.155, 21.914], [3.912, 3.412, 19.903], [6.59, 5.308, 16.618], [5.171, 6.906, 21.489], [6.167, 8.603, 15.8], [2.505, 5.157, 20.387], [9.089, 3.335, 17.607], [9.079, 6.869, 17.855], [3.748, 7.099, 17.694], [6.637, 3.406, 20.1], [10.424, 6.906, 21.485], [3.023, 4.683, 14.851], [9.556, 1.796, 12.152], [7.971, 1.652, 18.246], [10.42, 1.739, 17.661], [9.163, 3.404, 19.906], [1.528, 5.111, 16.445], [7.729, 2.755, 12.428], [7.754, 5.156, 20.389], [1.444, 1.286, 16.373], [9.166, 10.404, 19.905], [1.067, 5.156, 21.91], [2.37, 7.038, 16.048], [9.032, 0.015, 17.668], [1.066, 1.655, 21.916], [6.323, 8.657, 21.915], [6.64, 10.405, 20.097], [5.166, 3.406, 21.487], [7.416, 7.159, 16.774], [2.782, 1.01, 17.899], [6.642, 6.907, 20.102], [5.174, 10.404, 21.487], [1.39, 10.406, 20.101], [3.916, 10.402, 19.906], [0.096, 7.743, 17.051], [9.166, 6.907, 19.903], [6.153, 4.423, 12.56], [2.509, 8.657, 20.389], [2.503, 1.656, 20.39], [2.196, 3.258, 17.035], [5.145, 4.737, 17.812], [1.393, 6.908, 20.095], [2.624, 5.488, 18.203], [10.417, 3.404, 21.489], [4.494, 8.439, 14.473], [7.758, 8.656, 20.39], [1.073, 8.654, 21.912], [0.035, 10.227, 16.182], [4.17, 10.304, 18.085], [7.118, 6.466, 10.953], [4.639, 2.798, 15.714], [3.271, 5.068, 11.816], [8.999, 4.07, 13.151], [1.732, 4.803, 13.324], [2.396, 9.938, 15.23], [5.198, 8.894, 17.702], [3.829, 6.628, 14.741]]}, "structure_after_r2SCAN": {"cell_angstrom": [10.5, 10.5, 27.0], "elements": "Si O Si O O O O O O Si O O Si O O O Si O O O Si O O O Si O O O O O Si O Si Si Si Si Si Si O O O O O Si Si O O O Si O O Si O Si Si O O Si O Si O O O O Si O O O O O Si O O Hf O O O O O O O O Hf Hf O Hf O O Hf O O O O O O O O O Hf Hf Hf Hf Hf Hf Hf O Hf O O O O O Hf Hf Hf Hf O O O Hf O O O Hf O O O Hf O O O O O Hf Hf O O O O Hf O Hf O O Ge Ge O O O Li O O Li", "tags": "001010011000010001111111000001010000111000110110110101100110010001101110211221221112112121212112221212111221111211212211222211222212122112121221111111111", "positions_angstrom": [[4.132, 8.754, 5.785], [2.688, 8.373, 5.084], [3.647, 10.118, 14.461], [7.721, 10.191, 6.147], [8.1, 6.711, 12.282], [3.812, 10.216, 6.393], [1.936, 1.716, 5.904], [2.412, 3.497, 9.584], [5.197, 9.734, 10.845], [5.612, 3.394, 6.497], [0.353, 2.418, 7.994], [10.269, 0.332, 6.5], [8.254, 7.881, 8.321], [9.547, 3.197, 10.07], [8.756, 3.938, 7.756], [3.432, 5.638, 8.204], [9.342, 2.672, 8.587], [1.029, 1.508, 10.4], [3.162, 8.928, 11.721], [7.012, 2.574, 10.482], [4.411, 8.279, 10.814], [4.732, 3.651, 10.46], [1.964, 2.307, 14.563], [1.589, 6.056, 9.895], [0.407, 1.832, 6.455], [3.043, 1.366, 8.173], [9.001, 9.326, 8.304], [4.945, 4.82, 6.074], [0.233, 7.231, 5.405], [9.714, 8.062, 14.038], [9.237, 6.753, 5.844], [3.609, 7.877, 9.48], [8.638, 3.799, 6.129], [2.546, 6.866, 8.829], [3.883, 5.871, 6.649], [1.753, 7.31, 5.931], [2.053, 4.663, 10.628], [3.236, 3.302, 14.45], [3.452, 1.151, 10.667], [9.83, 2.774, 5.628], [2.514, 5.866, 5.753], [5.71, 3.415, 8.102], [0.94, 3.922, 11.633], [9.35, 4.713, 14.429], [7.04, 8.724, 5.927], [3.892, 3.121, 12.997], [3.88, 0.46, 13.109], [8.46, 1.379, 8.109], [6.135, 3.661, 9.661], [7.057, 8.247, 14.145], [4.424, 7.41, 6.674], [8.288, 7.299, 13.774], [5.634, 8.903, 5.123], [4.569, 4.177, 11.97], [0.039, 2.548, 11.188], [9.16, 6.843, 7.466], [8.917, 5.226, 5.416], [2.45, 1.87, 9.615], [7.92, 7.541, 9.835], [3.354, 1.25, 6.605], [6.888, 8.104, 7.449], [8.246, 5.93, 14.836], [7.098, 3.296, 5.832], [4.581, 2.198, 6.093], [8.854, 0.055, 7.259], [9.591, 3.518, 15.518], [4.693, 0.245, 15.56], [1.863, 7.658, 7.55], [6.862, 5.126, 9.842], [5.414, 7.11, 11.291], [3.891, 10.433, 11.587], [8.114, 7.74, 5.181], [8.831, 1.847, 21.674], [6.214, 1.733, 15.769], [7.609, 5.278, 18.062], [6.022, 1.845, 21.724], [8.832, 5.349, 21.672], [8.126, 8.918, 18.199], [1.092, 3.596, 19.913], [3.587, 8.846, 21.675], [4.833, 6.861, 16.015], [10.054, 5.258, 17.421], [0.592, 8.664, 15.324], [10.126, 10.594, 21.301], [6.786, 1.873, 13.916], [3.791, 3.259, 17.589], [3.582, 1.852, 21.67], [2.531, 9.021, 18.07], [7.459, 1.847, 20.201], [7.244, 10.486, 16.141], [3.623, 7.095, 19.716], [0.264, 5.506, 14.459], [8.838, 8.848, 21.675], [4.937, 1.552, 17.792], [7.059, 3.578, 16.197], [3.579, 5.35, 21.676], [6.021, 5.345, 21.726], [3.617, 3.603, 19.715], [6.309, 5.468, 16.451], [4.876, 7.096, 21.301], [5.935, 8.77, 15.672], [2.211, 5.347, 20.199], [8.832, 3.522, 17.439], [8.809, 7.039, 17.671], [3.476, 7.302, 17.5], [6.342, 3.596, 19.912], [10.129, 7.096, 21.297], [2.793, 4.85, 14.711], [9.522, 1.88, 12.226], [7.665, 1.833, 18.037], [10.135, 1.924, 17.538], [8.868, 3.595, 19.718], [1.26, 5.304, 16.29], [7.647, 2.787, 12.388], [7.459, 5.347, 20.201], [1.133, 1.512, 16.198], [8.871, 10.595, 19.717], [0.772, 5.347, 21.722], [2.126, 7.23, 15.871], [8.763, 0.189, 17.507], [0.772, 1.845, 21.728], [6.028, 8.848, 21.727], [6.345, 10.595, 19.909], [4.872, 3.597, 21.299], [7.125, 7.324, 16.636], [2.505, 1.214, 17.695], [6.347, 7.098, 19.914], [4.879, 10.595, 21.299], [1.095, 10.597, 19.913], [3.622, 10.593, 19.718], [-0.147, 7.867, 16.884], [8.872, 7.098, 19.715], [6.05, 4.498, 12.515], [2.214, 8.848, 20.201], [2.208, 1.847, 20.202], [1.895, 3.448, 16.876], [4.888, 4.887, 17.655], [1.098, 7.098, 19.907], [2.362, 5.677, 18.025], [10.122, 3.595, 21.301], [4.257, 8.636, 14.395], [7.464, 8.847, 20.202], [0.779, 8.845, 21.724], [-0.222, 10.395, 16.079], [3.9, 10.499, 17.889], [7.034, 6.494, 10.912], [4.395, 2.971, 15.591], [3.211, 5.167, 11.709], [8.82, 4.22, 13.027], [1.531, 5.002, 13.198], [2.131, 10.142, 15.089], [4.928, 9.057, 17.575], [3.581, 6.818, 14.563]]}, "run_times": ["melt and quench of 2 cells with the learned potential PET-MAD, 64 runs (153 atoms): 1,897 to 5,195 s each on 4 vCPUs (AMD EPYC, Intel Xeon).", "r²SCAN relaxation, 127 runs (153 atoms): 91 to 842 s each on 16 vCPUs (AMD EPYC, Intel Xeon).", "HSE06 single point, 4 runs (153 atoms): 380 to 517 s each on 16 vCPUs (AMD EPYC)."]}